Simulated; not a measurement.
{"material": "Y on AlN(10-10)", "family": "contacts to nitride semiconductors", "design": {"semiconductor": "AlN", "face": "(10-10)", "contact": "Y"}, "name": "Y on AlN(10-10)", "semiconductor": "AlN", "semiconductor_face": "(10-10)", "contact": "Y", "contact_structure": "hcp", "contact_space_group": "P6_3/mmc", "spin": "none, so any magnetic order is left out", "terminating_element": null, "segregated_element": null, "method": "Periodic cells of alternating semiconductor and contact, each with two interfaces and its own orientation of the contact, which takes the strain. The learned potential PET-MAD chose each cell's endings and arrangement. Our DFT code then relaxed all but the semiconductor's middle in r²SCAN (PAW, 480 eV). A barrier joins r²SCAN's Fermi level to the bulk's HSE06 band edges through the electrostatic potential in that middle, with spin–orbit coupling in the valence edge. It and the interface energy are means of the cell's two interfaces. The interface energy is against the bulk semiconductor and the strained contact, whose strain energy is the learned potential's, at the chemical potentials given, which are in the middle of any range that is left free, and against the pure element for any added atoms. That with no reservoir has each cell at the potentials that favour it least, of those that the two crystals allow. A relaxation has settled once its forces are under 0.12 eV/Å and the next step promises under 0.03 eV, or once they are under 0.35 eV/Å and two steps have gained under 0.03 eV.", "check_against_measurements": {"summary": "This method failed its comparison with measurements on such contacts. Against published electron barriers of 13 contacts on GaN and AlN, it was 1.16 eV off (root mean square), though studies of n-type and p-type layers differ by more than that among themselves. Within one study, the difference between two contacts was 1.00 eV off, which is worse than the 0.42 eV of predicting none. AlGaN₂, BN, most compounds and interface energies are unchecked. That comparison came before the search was made to favour stoichiometric faces, and a rerun of most of its cases was still worse than predicting none. The calculated gaps of GaN and AlN are 3.15 and 5.61 eV, against a measured 3.43 (Liu et al., MRS Proceedings) and 6.02 (Physical Review B 82, 075208, 2010). So these values are this method's, and aren't known to be a real contact's.", "properties": {}}, "notes": ["with one cell, the barrier is that of the arrangement found, and another search could give a different one", "every interface is clean and at 0 K; the search lets the outer 3 to 4 Å of each crystal mix, which for a reactive metal can take up most or all of the contact, as that may be only 11 Å thick", "the search is short and can miss the lowest arrangement, and the barriers have no image lowering or band bending", "the k-mesh is shifted to leave out the zone's centre, so states at a band's very edge aren't sampled; a negative barrier means that the Fermi level lies in the band, and its size is rough", "VASP supplied the band edges' small steps from the k-mesh to the true extrema, and the spin–orbit shift", "in choosing the cells, any more or less N than a stoichiometric face has was priced at whichever end of the semiconductor's range of chemical potentials favours it least"], "electron_barrier_eV": 2.05, "hole_barrier_eV": 3.56, "hse06_band_gap_eV": 5.61, "interface_energy_J_per_m2": 0.91, "interface_energy_with_no_reservoir_J_per_m2": 0.91, "values_are": "means over the cells", "cells_without_a_result": 0, "barrier_standard_error_eV": 0.27, "barrier_standard_error_is": "from the 0.27 eV by which such a contact's cells usually scatter", "chemical_potentials_against_the_elements_eV": {"Al": -1.63, "N": -1.63, "Y": 0.0}, "cells": [{"contact_face": "(10-10)", "contact_strains_percent": [4.2, -5.8], "area_angstrom2": 61.8, "formula": "Al74N74Y28", "electron_barrier_eV": 2.05, "hole_barrier_eV": 3.56, "interface_energy_J_per_m2": 0.91, "k_mesh": [4, 4, 1], "largest_force_eV_per_angstrom": 0.085, "relaxation_settled": true, "thickest_mixed_layer_angstrom": 1.2, "contact_atoms": 28, "contact_atoms_over_3.6_angstrom_from_the_semiconductors": 12, "structure_from_the_learned_potential": {"lattice_angstrom": [[3.106, 4.974, 0.0], [-9.318, 4.974, 0.0], [4.692, -0.858, 39.539]], "species": ["Y", "Y", "Y", "Al", "Y", "Y", "N", "Y", "Y", "Y", "Al", "Al", "N", "N", "N", "Al", "N", "Al", "N", "N", "N", "Al", "N", "Al", "Al", "Al", "Al", "Al", "N", "Al", "N", "Al", "N", "N", "N", "N", "N", "N", "Al", "Al", "Al", "Al", "Al", "N", "Al", "N", "Al", "N", "Al", "N", "Al", "N", "Al", "N", "Al", "N", "Al", "N", "Al", "N", "Al", "N", "Al", "N", "Al", "N", "Al", "N", "Al", "N", "Al", "N", "Al", "N", "Al", "N", "Al", "N", "Al", "N", "Al", "N", "Al", "N", "Al", "N", "Al", "N", "Al", "N", "Al", "N", "Al", "N", "Al", "N", "Al", "N", "Al", "N", "Al", "N", "Al", "N", "Al", "N", "Al", "N", "Al", "N", "Al", "N", "Al", "N", "Al", "N", "Al", "N", "Al", "N", "Al", "N", "Al", "Al", "Al", "Al", "N", "N", "N", "N", "N", "Al", "N", "N", "Al", "N", "Al", "Al", "Al", "Al", "Al", "N", "Al", "N", "N", "N", "Al", "N", "N", "Al", "N", "N", "Al", "Al", "Y", "Y", "Y", "N", "Y", "Y", "Al", "Y", "Y", "Y", "Y", "Y", "Y", "Y", "Y", "Y", "Y", "Y", "Y", "Y", "Y", "Y"], "cartesian_positions_angstrom": [[-3.325, 6.948, -16.211], [-6.371, 8.317, -16.279], [-0.204, 5.182, -15.518], [-2.998, 4.85, -14.088], [-7.555, 5.242, -14.294], [-4.631, 2.474, -13.096], [0.11, 5.511, -13.179], [1.618, 3.649, -13.139], [-1.373, 2.164, -13.154], [-4.847, 6.911, -12.997], [-3.126, 4.859, -11.304], [-0.043, 5.065, -11.286], [0.011, 3.122, -11.313], [-3.119, 7.931, -11.257], [-6.203, 8.039, -11.253], [-6.26, 4.872, -11.301], [-3.132, 2.95, -11.223], [-6.088, 9.961, -11.222], [-4.674, 5.546, -10.409], [1.585, 5.588, -10.396], [-1.601, 5.521, -10.365], [-7.757, 7.451, -10.319], [-7.715, 5.56, -10.28], [-1.587, 7.415, -10.225], [-4.669, 7.456, -10.235], [-1.53, 2.523, -10.271], [1.56, 4.979, -8.539], [-4.667, 4.98, -8.532], [1.551, 3.084, -8.548], [-1.559, 4.967, -8.513], [-4.668, 3.083, -8.504], [-7.757, 4.978, -8.482], [-4.66, 8.052, -8.496], [-1.548, 3.081, -8.514], [0.0, 5.57, -7.657], [-3.112, 5.568, -7.648], [-0.005, 0.598, -7.637], [-6.203, 5.574, -7.63], [-6.225, 7.469, -7.605], [0.009, 2.494, -7.612], [-3.103, 2.491, -7.606], [-3.111, 7.462, -7.589], [-3.108, 4.985, -5.819], [-3.106, 3.087, -5.838], [0.002, 4.987, -5.824], [0.002, 3.09, -5.841], [-6.209, 4.988, -5.814], [-3.106, 8.063, -5.829], [-0.002, 0.014, -5.818], [-6.215, 8.063, -5.836], [-4.659, 2.501, -4.931], [-1.553, 5.576, -4.931], [-1.553, 2.501, -4.931], [1.553, 5.576, -4.931], [-4.659, 7.475, -4.931], [-4.659, 5.576, -4.931], [1.553, 2.501, -4.931], [-7.765, 5.576, -4.931], [-1.553, 4.988, -3.138], [-1.553, 3.089, -3.138], [1.553, 4.988, -3.138], [1.553, 3.089, -3.138], [-4.659, 4.988, -3.138], [-4.659, 3.089, -3.138], [-7.765, 4.988, -3.138], [-4.659, 8.062, -3.138], [-3.106, 2.501, -2.242], [0.0, 5.576, -2.242], [0.0, 2.501, -2.242], [0.0, 0.602, -2.242], [-3.106, 7.475, -2.242], [-3.106, 5.576, -2.242], [-6.212, 7.475, -2.242], [-6.212, 5.576, -2.242], [0.0, 4.988, -0.448], [0.0, 3.089, -0.448], [0.0, 0.014, -0.448], [-6.212, 8.062, -0.448], [-3.106, 4.988, -0.448], [-3.106, 3.089, -0.448], [-6.212, 4.988, -0.448], [-3.106, 8.062, -0.448], [-1.553, 2.501, 0.448], [1.553, 5.576, 0.448], [1.553, 2.501, 0.448], [-7.765, 5.576, 0.448], [-4.659, 2.501, 0.448], [-1.553, 5.576, 0.448], [-4.659, 7.475, 0.448], [-4.659, 5.576, 0.448], [1.553, 4.988, 2.242], [1.553, 3.089, 2.242], [-7.765, 4.988, 2.242], [-4.659, 8.062, 2.242], [-1.553, 4.988, 2.242], [-1.553, 3.089, 2.242], [-4.659, 4.988, 2.242], [-4.659, 3.089, 2.242], [0.0, 2.501, 3.138], [0.0, 0.602, 3.138], [-6.212, 7.475, 3.138], [-6.212, 5.576, 3.138], [-3.106, 2.501, 3.138], [0.0, 5.576, 3.138], [-3.106, 7.475, 3.138], [-3.106, 5.576, 3.138], [0.0, 0.014, 4.931], [-6.212, 8.062, 4.931], [-6.212, 4.988, 4.931], [-3.106, 8.062, 4.931], [0.0, 4.988, 4.931], [0.0, 3.089, 4.931], [-3.106, 4.988, 4.931], [-3.106, 3.089, 4.931], [1.555, 2.501, 5.824], [-7.764, 5.577, 5.841], [-4.661, 7.475, 5.817], [-4.662, 5.577, 5.836], [-1.555, 2.499, 5.819], [1.553, 5.574, 5.84], [-4.655, 2.502, 5.813], [-1.553, 5.576, 5.829], [-1.556, 4.976, 7.589], [1.558, 4.978, 7.607], [-7.755, 4.981, 7.611], [-4.67, 4.982, 7.604], [-4.647, 3.087, 7.629], [-4.661, 8.058, 7.636], [-1.557, 3.08, 7.648], [1.555, 3.084, 7.657], [0.006, 0.595, 8.515], [-3.096, 7.464, 8.482], [-3.105, 5.566, 8.494], [-0.008, 5.572, 8.504], [-0.005, 2.481, 8.514], [-6.213, 5.573, 8.544], [-6.203, 7.468, 8.539], [-3.112, 2.494, 8.533], [-9.291, 5.01, 10.274], [-3.113, 4.968, 10.233], [-0.031, 4.931, 10.225], [-3.054, 8.045, 10.28], [-6.2, 4.962, 10.31], [-0.045, 3.036, 10.366], [-6.175, 8.074, 10.398], [-3.119, 3.058, 10.414], [-4.532, 7.474, 11.223], [1.529, 5.437, 11.228], [-4.648, 5.551, 11.247], [-1.602, 7.359, 11.307], [-1.564, 5.445, 11.259], [-7.749, 5.607, 11.31], [1.512, 2.577, 11.282], [-1.569, 2.374, 11.31], [-3.292, 4.434, 12.992], [-6.028, 9.617, 13.165], [-6.148, 6.123, 13.115], [1.669, 3.019, 13.176], [0.031, 4.949, 13.094], [-2.924, 7.757, 14.308], [-1.459, 2.365, 14.086], [1.355, 2.679, 15.516], [-4.843, 5.881, 16.272], [-1.768, 4.462, 16.238], [-1.662, 1.008, 16.877], [-4.849, 2.733, 17.422], [-7.936, 4.333, 17.07], [-0.043, 3.439, 19.12], [-3.283, 5.186, 19.373], [-6.377, 6.812, 19.256], [-3.181, 1.795, 20.125], [-6.432, 3.525, 20.436], [-9.425, 5.15, 20.413], [-1.616, 4.3, 22.11], [-4.79, 5.934, 22.64], [-7.845, 7.621, 22.626]]}, "structure_relaxed_in_r2scan": {"lattice_angstrom": [[3.106, 4.974, 0.0], [-9.318, 4.974, 0.0], [4.71, -0.95, 39.522]], "species": ["Y", "Y", "Y", "Al", "Y", "Y", "N", "Y", "Y", "Y", "Al", "Al", "N", "N", "N", "Al", "N", "Al", "N", "N", "N", "Al", "N", "Al", "Al", "Al", "Al", "Al", "N", "Al", "N", "Al", "N", "N", "N", "N", "N", "N", "Al", "Al", "Al", "Al", "Al", "N", "Al", "N", "Al", "N", "Al", "N", "Al", "N", "Al", "N", "Al", "N", "Al", "N", "Al", "N", "Al", "N", "Al", "N", "Al", "N", "Al", "N", "Al", "N", "Al", "N", "Al", "N", "Al", "N", "Al", "N", "Al", "N", "Al", "N", "Al", "N", "Al", "N", "Al", "N", "Al", "N", "Al", "N", "Al", "N", "Al", "N", "Al", "N", "Al", "N", "Al", "N", "Al", "N", "Al", "N", "Al", "N", "Al", "N", "Al", "N", "Al", "N", "Al", "N", "Al", "N", "Al", "N", "Al", "N", "Al", "Al", "Al", "Al", "N", "N", "N", "N", "N", "Al", "N", "N", "Al", "N", "Al", "Al", "Al", "Al", "Al", "N", "Al", "N", "N", "N", "Al", "N", "N", "Al", "N", "N", "Al", "Al", "Y", "Y", "Y", "N", "Y", "Y", "Al", "Y", "Y", "Y", "Y", "Y", "Y", "Y", "Y", "Y", "Y", "Y", "Y", "Y", "Y", "Y"], "cartesian_positions_angstrom": [[-3.285, 7.127, -16.153], [-6.428, 8.338, -16.257], [-0.172, 5.251, -15.539], [-3.095, 4.829, -14.195], [-7.509, 5.304, -14.355], [-4.58, 2.406, -13.094], [0.147, 5.527, -13.142], [1.674, 3.704, -13.154], [-1.283, 2.144, -13.253], [-4.807, 6.917, -12.987], [-3.146, 4.869, -11.306], [-0.028, 5.054, -11.284], [0.015, 3.116, -11.293], [-3.117, 7.958, -11.217], [-6.188, 8.081, -11.23], [-6.249, 4.893, -11.335], [-3.143, 2.986, -11.176], [-6.09, 10.012, -11.235], [-4.68, 5.578, -10.383], [1.578, 5.596, -10.362], [-1.591, 5.535, -10.362], [-7.743, 7.459, -10.341], [-7.711, 5.569, -10.266], [-1.593, 7.433, -10.23], [-4.663, 7.488, -10.235], [-1.542, 2.528, -10.297], [1.561, 4.989, -8.56], [-4.669, 4.995, -8.559], [1.553, 3.09, -8.535], [-1.557, 4.975, -8.542], [-4.668, 3.093, -8.483], [-7.754, 4.991, -8.498], [-4.66, 8.066, -8.47], [-1.545, 3.088, -8.507], [-0.0, 5.575, -7.647], [-3.109, 5.571, -7.641], [-0.004, 0.603, -7.624], [-6.2, 5.579, -7.615], [-6.225, 7.476, -7.613], [0.009, 2.501, -7.625], [-3.101, 2.499, -7.619], [-3.109, 7.468, -7.596], [-3.107, 4.986, -5.837], [-3.105, 3.087, -5.827], [0.001, 4.989, -5.841], [0.002, 3.09, -5.829], [-6.208, 4.989, -5.827], [-3.106, 8.063, -5.814], [-0.003, 0.016, -5.832], [-6.215, 8.064, -5.822], [-4.659, 2.501, -4.931], [-1.553, 5.576, -4.931], [-1.553, 2.501, -4.931], [1.553, 5.576, -4.931], [-4.659, 7.475, -4.931], [-4.659, 5.576, -4.931], [1.553, 2.501, -4.931], [-7.765, 5.576, -4.931], [-1.553, 4.988, -3.138], [-1.553, 3.089, -3.138], [1.553, 4.988, -3.138], [1.553, 3.089, -3.138], [-4.659, 4.988, -3.138], [-4.659, 3.089, -3.138], [-7.765, 4.988, -3.138], [-4.659, 8.062, -3.138], [-3.106, 2.501, -2.242], [0.0, 5.576, -2.242], [0.0, 2.501, -2.242], [0.0, 0.602, -2.242], [-3.106, 7.475, -2.242], [-3.106, 5.576, -2.242], [-6.212, 7.475, -2.242], [-6.212, 5.576, -2.242], [0.0, 4.988, -0.448], [0.0, 3.089, -0.448], [0.0, 0.014, -0.448], [-6.212, 8.062, -0.448], [-3.106, 4.988, -0.448], [-3.106, 3.089, -0.448], [-6.212, 4.988, -0.448], [-3.106, 8.062, -0.448], [-1.553, 2.501, 0.448], [1.553, 5.576, 0.448], [1.553, 2.501, 0.448], [-7.765, 5.576, 0.448], [-4.659, 2.501, 0.448], [-1.553, 5.576, 0.448], [-4.659, 7.475, 0.448], [-4.659, 5.576, 0.448], [1.553, 4.988, 2.242], [1.553, 3.089, 2.242], [-7.765, 4.988, 2.242], [-4.659, 8.062, 2.242], [-1.553, 4.988, 2.242], [-1.553, 3.089, 2.242], [-4.659, 4.988, 2.242], [-4.659, 3.089, 2.242], [0.0, 2.501, 3.138], [0.0, 0.602, 3.138], [-6.212, 7.475, 3.138], [-6.212, 5.576, 3.138], [-3.106, 2.501, 3.138], [0.0, 5.576, 3.138], [-3.106, 7.475, 3.138], [-3.106, 5.576, 3.138], [0.0, 0.014, 4.931], [-6.212, 8.062, 4.931], [-6.212, 4.988, 4.931], [-3.106, 8.062, 4.931], [0.0, 4.988, 4.931], [0.0, 3.089, 4.931], [-3.106, 4.988, 4.931], [-3.106, 3.089, 4.931], [1.554, 2.503, 5.841], [-7.763, 5.577, 5.829], [-4.662, 7.476, 5.832], [-4.662, 5.578, 5.822], [-1.555, 2.5, 5.837], [1.554, 5.574, 5.827], [-4.656, 2.502, 5.828], [-1.553, 5.576, 5.815], [-1.558, 4.982, 7.597], [1.555, 4.986, 7.62], [-7.758, 4.988, 7.625], [-4.673, 4.99, 7.614], [-4.65, 3.093, 7.616], [-4.666, 8.064, 7.625], [-1.559, 3.084, 7.641], [1.549, 3.088, 7.647], [0.005, 0.601, 8.508], [-3.098, 7.477, 8.498], [-3.109, 5.578, 8.473], [-0.012, 5.58, 8.485], [-0.008, 2.488, 8.541], [-6.213, 5.578, 8.533], [-6.208, 7.476, 8.559], [-3.119, 2.508, 8.559], [-9.312, 5.016, 10.3], [-3.113, 5.001, 10.24], [-0.045, 4.947, 10.233], [-3.058, 8.057, 10.264], [-6.195, 4.972, 10.337], [-0.046, 3.049, 10.359], [-6.195, 8.083, 10.362], [-3.133, 3.092, 10.383], [-4.546, 7.528, 11.23], [1.51, 5.475, 11.181], [-4.64, 5.596, 11.229], [-1.597, 7.384, 11.337], [-1.568, 5.474, 11.223], [-7.755, 5.602, 11.29], [1.514, 2.568, 11.283], [-1.599, 2.386, 11.307], [-3.268, 4.426, 13.004], [-5.958, 9.589, 13.266], [-6.103, 6.181, 13.131], [1.687, 3.036, 13.139], [0.07, 4.916, 13.1], [-2.908, 7.795, 14.35], [-1.533, 2.354, 14.182], [1.367, 2.702, 15.52], [-4.925, 5.823, 16.24], [-1.72, 4.604, 16.185], [-1.544, 1.024, 16.945], [-4.606, 2.869, 17.406], [-7.87, 4.221, 17.057], [0.026, 3.472, 18.982], [-3.143, 5.325, 19.268], [-6.323, 6.78, 19.276], [-3.074, 1.874, 20.196], [-6.362, 3.537, 20.432], [-9.36, 5.143, 20.479], [-1.406, 4.384, 22.046], [-4.692, 5.848, 22.632], [-7.735, 7.593, 22.518]]}}], "run_times": ["structure search with the learned potential PET-MAD (176 atoms): 618 s on 16 vCPUs (AMD EPYC).", "r²SCAN relaxation in our DFT code (176 atoms): 405 s on 16 vCPUs (AMD EPYC).", "r²SCAN single point in our DFT code (176 atoms): 1,065 s on 16 vCPUs (Intel Xeon)."]}